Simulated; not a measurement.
{"formula": "Ag2PdO2", "space_group": "Immm", "property": "vacancy", "of": {"defect": "Ag vacancy", "charge": 0}, "method": {"name": "r²SCAN supercell, relaxed in a fixed cell", "program": "dft", "known_error": "In 25 pure metals the vacancy's energy was 0.3 eV from the measured one on average and up to 1.1 eV off, and five vacancies other than O's in compounds with a gap were 0.2 to 1.1 eV too low; no alloy or metallic compound was checked, and of magnetic compounds only two oxides, whose O vacancies were 0.3 and 0.9 eV too high."}, "notes": ["It is in a supercell of 80 atoms that repeats every 10.9 Å.", "This functional tends to spread holes that may really be localised, with a distortion and a deep level, and no starting structure was made to localise a single one.", "Only the neutral defect was calculated, though in a crystal with a gap a charged one may cost less.", "The remaining notes are on the crystal's structure and ground state.", "r²SCAN puts Cu's and Ag's filled d levels too high, so such a compound's gap is typically 0.8 to 1.5 eV too narrow, and can close."], "caution": "Some of these results are doubtful; see the notes after them.", "values": {"formation_energy_with_its_atom_put_in_its_element_eV": 0.42, "the_same_with_no_atom_moved_eV": 0.61, "element_as": "fcc Ag (space group Fm-3m)", "change_of_net_moment_muB": null}, "structure": {"cell": {"a": 3.01, "b": 4.554, "c": 9.938}, "sites": [["Ag", "4i", 0, 0, 0.3576], ["Pd", "2a", 0, 0, 0], ["O", "4j", 0.5, 0, 0.1392]], "relaxed_in": "r²SCAN", "starting_structure": "a measured one from the Crystallography Open Database"}, "ground_state": {"method": "r²SCAN", "program": "dft", "energy_above_hull_meV_per_atom": 33, "magnetic_order": "none"}, "notes_on_the_results": {"notes": ["Relaxing moves the nearest atoms: 4 O by 0.01 to 0.14 Å outwards.", "It has no moment in this cell, where both spins share an odd number of electrons equally, though a lone vacancy would have at least one unpaired. The crystal's gap in r²SCAN is 0.26 eV, and the vacancy leaves 1.0 holes in the valence band or near it. Electrons or holes crowd the band of so small a cell, and an estimate of that, 0.08 eV, has been taken off the energy.", "A learned potential (PET-OMat) gave DFT its first guess, and found no other low minimum by pushing the atoms around this vacancy.", "The crystal lies above a mixture that has elemental Ag, so Ag's chemical potential in it may be above the element's, which would raise the energy by as much."]}, "run_times": {"this_property": ["The learned potential PET-OMat, relaxations of a supercell with a vacancy (79 atoms, 1 defect position): 67 s on 16 vCPUs (AMD EPYC).", "r²SCAN relaxation in a fixed cell, 2 runs (16 k-points): 35 s (80 atoms, 5 steps) and 47 s (79 atoms, 4 steps) on 16 vCPUs.", "r²SCAN single point, 4 runs (79 atoms): from 41 s to 1.9 min (both of those: 16 k-points, spin-polarised) on 16 vCPUs, summing to 4.4 min.", "r²SCAN single point, 2 runs (5 atoms): 7 s (256 k-points) and 8 s (512 k-points) on 4 vCPUs.", "Together these used 1.8 vCPU-hours.", "Its runs, timed or not, include those on the perfect crystal, but not any shared ones behind its element's energy."]}}